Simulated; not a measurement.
{"formula": "InGa3P4", "space_group": "P-43m", "property": "barrier to an ion's migration", "of": {"ion": "P", "charge": -3, "mechanism": "vacancy", "path": "the easiest"}, "method": {"name": "r²SCAN in a supercell, on paths from nudged elastic bands in the learned potential PET-MAD", "program": "The DFT code, with UPET 0.3.1 and ASE 3.30 for the paths", "known_error": "Ions with a charge of over 2, whose supercells err more, weren't tested against measurements, but plain r²SCAN missed 15 measured barriers of other vacancies by 0.12 eV on average."}, "notes": ["The remaining notes are on the crystal's structure and ground state.", "The gap in r²SCAN is typically 20 to 30% too narrow, by our tests."], "values": {"barrier_eV": null}, "structure": {"cell": {"a": 5.566}, "sites": [["In", "1a", 0, 0, 0], ["Ga", "3c", 0, 0.5, 0.5], ["P", "4e", 0.2602, 0.2602, 0.2602]], "relaxed_in": "r²SCAN", "starting_structure": "an ordered model of a disordered alloy, made by putting other elements into a structure from the Materials Project or the Crystallography Open Database and relaxing it with the learned potential PET-OMat"}, "ground_state": {"method": "r²SCAN", "program": "dft", "energy_above_hull_meV_per_atom": 25, "magnetic_order": "none"}, "notes_on_the_results": {"notes": ["No barrier is given, since with the charge of P as a simple ion, the vacancy's supercell has no gap left, so either that isn't its charge or the supercell is too small.", "The search ran in the learned potential PET-MAD, in a supercell of 64 atoms that repeats every 11.1 Å, with the crystal's lattice held. The vacancy is made by removing P³⁻, against a uniform background charge. A real vacancy may take a lower charge than that.", "Energies are counted from the vacancy's lowest form, and the potential's values, in the same supercell, are in brackets. Those come from structures that the potential relaxed and DFT didn't. The hop calculated in r²SCAN is one of 3.94 Å along ⟨110⟩, with its saddle at 1.54 eV (2.42).", "DFT's steps broke off before they had settled the saddle at 1.54 eV, so that energy is only the last step's, and is no result. The potential's own energies, on structures that it relaxed and DFT didn't, give 2.42 eV in this supercell. Taken as they stand, DFT's give a path in all three directions at 1.54 eV. That figure comes from a run that broke down, so it is no result.", "In the supercell the potential has 2.42 eV for the saddle that limits its own easiest path, and on the same structures, with no atom moved, a second potential, PET-OMat, has 2.17 eV."]}, "run_times": {"this_property": ["The learned potential PET-MAD, relaxations and nudged elastic bands for a vacancy's hops (63 atoms, at least 2 paths, minima and saddles relaxed again with 255 atoms): 2.9 min on 16 vCPUs (Intel Xeon).", "The learned potential PET-MAD, finite-difference Hessian to precondition DFT's steps, 2 runs (63 atoms): 45 to 46 s each on 4 vCPUs (Intel Xeon).", "r²SCAN single point, 13 runs (63 atoms, 1 k-point, charged cell): 18 to 31 s each on 4 vCPUs, summing to 4.6 min.", "Together these used 70 vCPU-minutes."]}}